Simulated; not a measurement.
{"formula": "FeGe2", "space_group": "P4/mmm", "property": "magnetic moments under pressure", "method": {"name": "r²SCAN, from cells of slightly less and more volume with the shape and atoms relaxed, at 0 K", "program": "dft", "known_error": "In our tests of r²SCAN on three strongly magnetic metals, the net moment's fall with pressure was within 12% of the measured one in two of them, but three times too small in YFe₂, and in 29 crystals whose d ln m/d ln V was 1 or more, another meta-GGA found no magnetic order in half, and typically differed by a factor of two in the rest."}, "notes": ["The remaining notes are on the crystal's structure and ground state.", "r²SCAN puts the magnetic metals Cr, Fe and Co too low in energy beside many of their compounds, so one that has been made can seem unstable, most of all where that element is among its competing phases.", "r²SCAN can give a metal moments that are too large, or that the real one lacks, and can choose the wrong order."], "caution": "Some of these results are doubtful; see the notes after them.", "values": {"log_moment_slope_with_log_volume": 1.72, "hydrostatic_bulk_modulus_GPa": 88.1}, "structure": {"cell": {"a": 2.912, "c": 5.41}, "sites": [["Fe", "1a", 0, 0, 0], ["Ge", "2h", 0.5, 0.5, 0.2685]], "relaxed_in": "r²SCAN", "starting_structure": "a calculated one from the Alexandria database"}, "ground_state": {"method": "r²SCAN", "program": "dft", "energy_above_hull_meV_per_atom": 179, "magnetic_order": "ferromagnetic"}, "notes_on_the_results": {"notes": ["With 2% less and more volume (steps of 0.02 in ln V), and the shape and atoms relaxed, in the same magnetic order, the pressure changes by +1.72 and −1.81 GPa, which is a bulk modulus of 88.1 GPa. Each 1% of volume changes a by 0.32% and c by 0.35%.", "The integral of the spin density's size, which is 0.75 μB per atom, changes by −4.09% when squeezed and by +2.79% when stretched, so d ln m/d ln V is 1.72. The net moment changes by −0.081 and +0.045 μB per formula unit.", "Its elastic constants didn't settle whether the structure is mechanically stable, and these results are for it with its symmetry kept.", "The remaining notes are on the crystal's structure and ground state.", "Another structure of this formula, one from the Materials Project in space group I4/mcm, lies 49 meV per atom below the crystal."]}, "run_times": {"this_property": ["r²SCAN relaxation in a fixed cell, 7 runs (3 atoms, 4,608 k-points, spin-polarised): from 17 s (3 steps) to 28 s (2 steps) on 16 vCPUs (Intel Xeon), summing to 2.4 min."]}}